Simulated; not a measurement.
{"formula": "CeSe2S", "space_group": "P2_1/m", "property": "relaxed structure and formation energy", "method": {"name": "r²SCAN+rVV10", "program": "dft", "known_error": "On layered crystals in our tests, it missed measured formation enthalpies by 0.08 eV per atom and volumes by 1.9% on average. Its competing phases and elements may have used any of our builds. Put on one zero, their energies agreed within 0.13 meV per atom in nine of ten, but about one magnetic run in fifty ended in another state."}, "notes": ["A learned potential took the relaxation's first steps, and DFT finished it. No distortion of lower symmetry was looked for, except any that an order of spins or orbitals brings, so the crystal may be unstable against one.", "The hull is built from a list of measured and predicted phases of these elements, in the same method. Most of those were relaxed by a learned potential and then loosely by DFT, which in a few left the potential's cell as it was.", "A label such as Se1 counts that element's sites, in the structure's order.", "The formation energy is relative to fcc Ce, trigonal Se and orthorhombic S₈.", "r²SCAN leaves the 4f electron of trivalent Ce at the Fermi level, which can make an insulator a metal. A partly filled 4f shell has several states in r²SCAN, and a calculation can end in one that is up to 0.1 eV per atom above the lowest."], "caution": "Some of these results are doubtful; see the notes after them.", "structure": {"cell": {"a": 5.504, "b": 4.096, "c": 9.356, "beta": 97.28}, "sites": [["Ce", "2e", 0.2187, 0.25, 0.3551], ["Se", "2e", 0.0466, 0.25, 0.8238], ["Se", "2e", 0.6293, 0.25, 0.8443], ["S", "2e", 0.735, 0.25, 0.4419]], "relaxed_in": "r²SCAN+rVV10", "before_relaxation": {"source": "a guess, made by putting other elements into another crystal's structure, and relaxing or resizing it with learned potentials", "space_group": "P2_1/m", "cell": {"a": 5.524, "b": 4.096, "c": 9.895, "beta": 96.89}, "sites": [["Ce", "2e", 0.2191, 0.25, 0.3617], ["Se", "2e", 0.0302, 0.25, 0.8212], ["Se", "2e", 0.6092, 0.25, 0.819], ["S", "2e", 0.738, 0.25, 0.4472]]}}, "values": {"formation_energy_eV_per_atom": -1.5, "energy_above_hull_meV_per_atom": 12, "cohesive_energy_eV_per_atom": 4.71, "band_gap_eV": 0.75, "gap_is_direct": false, "least_direct_gap_eV": 0.81, "density_g_per_cm3": 5.24, "volume_Å3_per_atom": 26.15, "magnetic_order": "none", "dimensions_of_bonding": 2, "is_polar": false, "nearest_neighbours_Å": {"Se–Se": 2.33, "Ce–S": 2.78}, "neighbours": {"Ce": "4 S (2 at 2.78, 1 at 2.85 and 1 at 2.88 Å) and 4 Se (2 at 2.92 and 2 at 2.96 Å)", "Se1": "1 Se at 2.33 Å and 2 Ce at 2.92 Å", "Se2": "1 Se at 2.33 Å and 2 Ce at 2.96 Å", "S": "4 Ce (2 at 2.78, 1 at 2.85 and 1 at 2.88 Å)"}, "lowest_mixture_of_other_formulas": [{"formula": "CeSeS", "space_group": "Immm", "share_of_atoms": 0.75, "formation_energy_eV_per_atom": -2.016, "structure_is_from": "Alexandria"}, {"formula": "Se", "share_of_atoms": 0.25}], "energy_above_that_mixture_meV_per_atom": 12}, "notes_on_the_results": {"notes": ["Through its 4 Se and 4 S, Ce shares faces with 2 Ce, edges with 4 Ce, and corners with 2 Ce.", "The strongest bonds, judged by their lengths, form layers, and the shortest contact between those is Se–Se at 3.95 Å.", "Another structure of this formula, one from Alexandria in space group Cmcm, lies 11 meV per atom below the crystal. That structure has a formation energy of −1.511 eV per atom and 23.1 Å³ per atom, and is listed with 8 atoms in its primitive cell. On its own mesh of k-points, that structure's gap is zero in r²SCAN+rVV10 (a full calculation may find another magnetic order, and a gap that differs by about 1 eV).", "No moments survive from a start with parallel spins.", "The band gap is indirect, from a point near k = (0.15, 0.02, −0.17) to a point near k = (0, 0.31, 0.5). The least direct gap lies at a point near k = (0, 0.19, 0.44). Here k is in the reciprocal axes of the conventional cell.", "At its size, the gap in r²SCAN+rVV10 is typically 20 to 40% too narrow, by our tests, and can be under half the real one.", "Its Ce comes out tetravalent, with no moment, which is doubtful in a compound without N, O, F or Cl: in our tests Ce was trivalent in all 30 such compounds that had a gap and a measured structure, though most of their formulas ask for that. So the real crystal, if it exists, may have moments on Ce, and then a narrower gap or none, whatever the method's usual error."]}, "run_times": {"relaxation_and_ground_state": ["The learned potential PET-MAD, first guess at the structure, which DFT may not use (8 atoms): 20 s on 4 vCPUs (AMD EPYC).", "r²SCAN+rVV10 single point, 2 runs (8 atoms): 12 s (48 k-points, spin-polarised) and 25 s (192 k-points) on 4 vCPUs.", "r²SCAN+rVV10 relaxation, 2 runs (8 atoms): 9 s (180 k-points, 2 steps) and 14 s (105 k-points, 8 steps) on 16 vCPUs (AMD EPYC).", "r²SCAN+rVV10 single point with band energies, 2 runs (8 atoms, 120 k-points): 10 s (bands at 186 k-points) and 10 s (bands at 59 k-points) on 16 vCPUs (AMD EPYC).", "r²SCAN+rVV10 single point with band energies (8 atoms, 120 k-points, bands at 15 k-points): 14 s on 4 vCPUs (AMD EPYC).", "Together these used 16 vCPU-minutes."]}}